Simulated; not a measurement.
{"formula": "Li2CaGeO4", "space_group": "I-42m", "property": "large polarons", "method": {"name": "r²SCAN, by Fröhlich's model and Feynman's solution of it, from the band masses, the Born charges and the vibrations at Γ", "program": "dft", "known_error": "In our tests on six simple semiconductors and halides, the electrons' coupling lay within 20% of the value that follows from measurements in five (listed by Devreese, arXiv:cond-mat/0004497) and was half of it in CuCl (whose measured phonon we took from memory), and holes, edges of d or f bands and compounds of Pb, Bi or Po weren't tested."}, "notes": ["Masses are in electron masses, at the polar phonons' energy from each band edge, and α is the Fröhlich coupling. The model leaves out short-range forces, which can trap a carrier whatever its α.", "Here k is in the reciprocal vectors of the cell that is given.", "The remaining notes are on the crystal's structure and ground state.", "The gap in r²SCAN is typically 20 to 30% too narrow, by our tests."], "values": {"electron_frohlich_coupling": 2.13, "electron_polaron_binding_meV": 152, "electron_polaron_mass_m_e": 0.75, "hole_frohlich_coupling": 4.96, "hole_polaron_binding_meV": 369, "hole_polaron_mass_m_e": 11, "mean_longitudinal_polar_phonon_meV": 69}, "structure": {"cell": {"a": 5.124, "c": 6.583}, "sites": [["Li", "4d", 0, 0.5, 0.25], ["Ca", "2a", 0, 0, 0], ["Ge", "2b", 0, 0, 0.5], ["O", "8i", 0.2019, 0.2019, 0.3508]], "relaxed_in": "r²SCAN", "starting_structure": "a measured one from the Crystallography Open Database"}, "ground_state": {"method": "r²SCAN", "program": "dft", "energy_above_hull_meV_per_atom": 0, "magnetic_order": "none"}, "notes_on_the_results": {"notes": ["ε∞ is 3.12 and ε₀ is 9.51, and 1/ε∞ − 1/ε₀, as a mean over directions, is 0.213. The longitudinal polar modes that screen most lie between 33 and 101 meV. One mean stands for them only roughly.", "Electrons, at Γ: the conductivity mass is 0.50, and α uses ⟨√m⟩² = 0.49. Summed over the polar modes, α is 2.13, and with a mean phonon of 69 meV the length √(ħ/2mω) is 10.6 Å. The polaron is bound by 152 meV, and its mass is 0.75.", "Holes, at the zone-boundary point k = (0, 0, 1): the conductivity mass is 2.9, and α uses ⟨√m⟩² = 2.6. Summed over the polar modes, α is 4.96, and with a mean phonon of 69 meV the length √(ħ/2mω) is 4.6 Å. The polaron is bound by 369 meV, and its mass is 11. So heavy a carrier, with so short a length, may really be a small polaron, which this model doesn't describe. Another valley at the zone-boundary point k = (0.5, 0.5, 0), 0.10 eV further from the gap, is left out.", "Each band within 0.12 eV of an edge is calculated out to 0.4 Å⁻¹ from it, and interpolated smoothly between the calculated directions. The conductivity mass is from the carriers' mean squared speed in those bands, by Boltzmann's weights. Their kT is set to two fifths of the phonons' energy, so that a parabolic band's current would be carried at that energy.", "For the coupling and the range of masses, a band is taken as a parabola in each direction, which understates α and the polaron's mass where it flattens further out. Where it doesn't reach the phonons' energy, the parabola is fitted where it comes nearest to that, and is rough. In the coupling, a split-off band counts by its Boltzmann factor at 300 K, or is left out if it's over 0.04 eV away and flat in some direction. A polaron's mass is the conductivity mass times the factor that Feynman's whole solution gives for the ellipsoid that best fits its band."]}, "run_times": {"this_property": ["r²SCAN DFPT Γ-point phonons, permittivity and Born charges with their ground state (8 atoms, 5×5×5 k-mesh, further k-points of its own for the field's response): 22 s on 4 vCPUs (AMD EPYC).", "r²SCAN single point with band energies, 5 runs (8 atoms, 5×5×5 k-mesh): from 5 s (bands at 4 k-points) to 8 s (bands at 49 k-points) on 4 vCPUs (AMD EPYC), summing to 31 s.", "Together these used 3.5 vCPU-minutes."]}}